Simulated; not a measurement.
{"formula": "Mo2N", "space_group": "I4_1/amd", "property": "relaxed structure and ground state", "method": {"name": "r²SCAN", "program": "dft", "in_general": "The crystal is relaxed with density functional theory in a plane-wave PAW code, using r²SCAN, a meta-GGA functional, with spin. DFT starts from a learned potential's guess (PET-MAD or PET-OMat) where that lies near the starting structure, and from the starting structure too where the guess goes far. A few collinear magnetic orders are tried wherever a moment survives, and the relaxation keeps the starting symmetry unless such an order lowers it. All this is at 0 K, for perfectly ordered crystals, without zero-point energy, spin–orbit coupling, a Hubbard U or long-range dispersion forces."}, "values": {"volume_Å3_per_atom": 11.96, "density_g_per_cm3": 9.53, "formation_energy_eV_per_atom": -0.319, "cohesive_energy_eV_per_atom": 5.67, "band_gap_eV": 0.0, "magnetic_order": "none"}, "structure": {"origin_choice": 2, "cell": {"a": 4.256, "c": 7.922}, "sites": [["Mo", "8e", 0, 0.25, 0.1386], ["N", "4a", 0, 0.75, 0.125]], "relaxed_in": "r²SCAN", "starting_structure": "a measured one from the Crystallography Open Database", "before_relaxation": {"space_group": "I4_1/amd", "origin_choice": 2, "cell": {"a": 4.2, "c": 8}, "sites": [["Mo", "8e", 0, 0.25, 0.133], ["N", "4a", 0, 0.75, 0.125]]}}, "measured": ["Measured at an unlisted temperature: a = 4.200 Å and c = 8.000 Å (Monatshefte für Chemie 101, 127, 1970; COD 1541975). The relaxed volume is 1.7% larger. In the measured cell, the relaxed fractional coordinates put every atom within 0.05 Å of its measured place."], "notes_on_the_results": {"notes": ["Relaxed Mo₂N: space group I4_1/amd, 6 atoms in the primitive cell, 11.96 Å³ per atom, 9.53 g/cm³", "Neighbours: Mo has 3 N (1 at 2.09 and 2 at 2.13 Å) and 12 Mo at 2.76 to 3.06 Å. N has 6 Mo (2 at 2.09 and 4 at 2.13 Å) [NMo₆ octahedron].", "Formation energy: −0.319 eV per atom, from bcc Mo (space group Im-3m) and N₂ molecules.", "Magnetism: no moments. No lower state came from starting with parallel or opposed spins.", "Band gap (r²SCAN): none, so it is a metal. The density of states at the Fermi level, averaged over about 0.1 eV, is 0.68 per eV per atom."]}, "run_times": {"this_calculation": ["r²SCAN single point, 12 runs: from 3 s (6 atoms, 432 k-points, light settings) to 18 s (6 atoms, 432 k-points, spin-polarised, light settings) on 4 vCPUs, summing to 1.8 min.", "r²SCAN relaxation, 2 runs (6 atoms): 9 s (600 k-points, 5 steps) and 13 s (1,152 k-points, 4 steps) on 4 vCPUs (Intel Xeon).", "r²SCAN single point with band energies (6 atoms, 600 k-points, bands at 301 k-points): 13 s on 4 vCPUs (Intel Xeon Platinum 8488C).", "Together these used 9.5 vCPU-minutes."]}}